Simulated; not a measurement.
{"formula": "Sr8NiRh2", "space_group": "P-1", "property": "relaxed structure and formation energy", "method": {"name": "r²SCAN", "program": "dft", "known_error": "On alloys and other crystals with few anions or none in our tests, it missed measured formation enthalpies by 0.05 eV per atom and volumes by 1.5% on average. Its competing phases and elements may have used any of our builds. Put on one zero, their energies agreed within 0.13 meV per atom in nine of ten, but about one magnetic run in fifty ended in another state."}, "notes": ["A learned potential took the relaxation's first steps, and DFT finished it. No distortion of lower symmetry was looked for, except any that an order of spins or orbitals brings, so the crystal may be unstable against one.", "The hull is built from a list of measured and predicted phases of these elements, in the same method. Most of those were relaxed by a learned potential and then loosely by DFT, which in a few left the potential's cell as it was.", "In our tests the cohesive energies of 22 transition metals missed by 0.4 eV per atom on average, and a compound carries its elements' errors in proportion.", "The states at the Fermi level are averaged over about 0.1 eV.", "A label such as Sr1 counts that element's sites, in the structure's order.", "The formation energy is relative to fcc Sr (ferromagnetic in r²SCAN, unlike the real metal; the moments lower that metal by about 8 meV per Sr atom), ferromagnetic fcc Ni and fcc Rh.", "Our list of phases has no other structure of this formula, so none was compared."], "caution": "Some of these results are doubtful; see the notes after them.", "values": {"formation_energy_eV_per_atom": -0.062, "energy_above_hull_meV_per_atom": 101, "cohesive_energy_eV_per_atom": 2.78, "band_gap_eV": 0.0, "states_at_fermi_level_per_eV_per_atom": 0.58, "unenhanced_sommerfeld_coefficient_mJ_per_K2_per_mol_of_atoms": 1.38, "density_g_per_cm3": 3.7, "volume_Å3_per_atom": 39.44, "magnetic_order": "ferromagnetic", "kind_of_order_is_decided_in_this_method": false, "net_moment_μB_per_formula_unit": 0.52, "dimensions_of_bonding": 3, "is_polar": false, "nearest_neighbours_Å": {"Rh–Rh": 2.64, "Sr–Rh": 2.91, "Sr–Ni": 2.93}, "neighbours": {"Sr1": "2 Rh at 2.98 and 3.35 Å, 1 Ni at 3.01 Å and 1 Sr at 3.70 Å", "Sr2": "1 Ni at 2.98 Å and 1 Rh at 3.04 Å (Ni–Sr–Rh 139°)", "Sr3": "1 Ni at 2.93 Å, 1 Rh at 3.02 Å (Ni–Sr–Rh 111°) and 1 Sr at 3.70 Å", "Sr4": "3 Rh (1 at 2.91, 1 at 3.31 and 1 at 3.59 Å)", "Ni": "6 Sr (2 at 2.93, 2 at 2.98 and 2 at 3.01 Å) [octahedron, angles 77 to 103°]", "Rh": "1 Rh at 2.64 Å and 7 Sr at 2.91 to 3.59 Å"}, "lowest_mixture_of_other_formulas": [{"formula": "Sr6Rh", "space_group": "Pnma", "share_of_atoms": 0.636, "formation_energy_eV_per_atom": -0.149, "structure_is_from": "Alexandria"}, {"formula": "Sr2NiRh", "space_group": "R3m", "share_of_atoms": 0.364, "formation_energy_eV_per_atom": -0.188, "structure_is_from": "Alexandria"}], "energy_above_that_mixture_meV_per_atom": 101}, "structure": {"cell": {"a": 6.644, "b": 7.991, "c": 8.451, "alpha": 77.75, "beta": 88.5, "gamma": 81.58}, "sites": [["Sr", "2i", 0.1978, 0.1862, 0.7036], ["Sr", "2i", 0.22, 0.1611, 0.2174], ["Sr", "2i", 0.268, 0.6681, 0.0832], ["Sr", "2i", 0.3162, 0.6674, 0.5822], ["Ni", "1a", 0, 0, 0], ["Rh", "2i", 0.1409, 0.4543, 0.3984]], "relaxed_in": "r²SCAN", "before_relaxation": {"source": "a calculated one from the Alexandria database", "space_group": "P-1", "cell": {"a": 6.593, "b": 8.018, "c": 8.47, "alpha": 77.57, "beta": 89.2, "gamma": 81.78}, "sites": [["Sr", "2i", 0.1992, 0.1866, 0.7057], ["Sr", "2i", 0.2239, 0.1551, 0.2208], ["Sr", "2i", 0.2686, 0.6655, 0.0791], ["Sr", "2i", 0.3169, 0.6688, 0.5809], ["Ni", "1a", 0, 0, 0], ["Rh", "2i", 0.1414, 0.4531, 0.3929]]}}, "notes_on_the_results": {"notes": ["The magnetic order is undecided, since a rougher run with opposed spins, which are slight within the atomic spheres, ended near or below parallel spins and wasn't followed up. DFT often gives a metal weak moments that the real one lacks, so this one's may not be real."]}, "run_times": {"relaxation_and_ground_state": ["The learned potential PET-OMat, first guess at the structure, which DFT may not use (11 atoms): 7 s on 4 vCPUs (Intel Xeon).", "r²SCAN single point (11 atoms, 24 k-points, spin-polarised): 53 s on 4 vCPUs (AMD EPYC).", "r²SCAN single point, 11 runs: from 7 s (11 atoms, 90 k-points, light settings) to 2.7 min (22 atoms, 48 k-points, spin-polarised, light settings) on 16 vCPUs, summing to 12 min.", "r²SCAN relaxation, 4 runs: from 26 s (11 atoms, 240 k-points, 3 steps) to 8.7 min (22 atoms, 120 k-points, spin-polarised, 4 steps) on 16 vCPUs, summing to 10 min.", "r²SCAN single point with band energies (11 atoms, 240 k-points, bands at 304 k-points, spin-polarised): 3.1 min on 16 vCPUs (Intel Xeon).", "Together these used 6.8 vCPU-hours."]}}